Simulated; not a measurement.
{"formula": "Nb6Mo5Si", "space_group": "Immm", "property": "relaxed structure and formation energy", "method": {"name": "r²SCAN", "program": "dft", "known_error": "On alloys and other crystals with few anions or none in our tests, it missed measured formation enthalpies by 0.05 eV per atom and volumes by 1.5% on average. Its competing phases and elements may have used any of our builds. Put on one zero, their energies agreed within 0.13 meV per atom in nine of ten, but about one magnetic run in fifty ended in another state."}, "notes": ["A learned potential took the relaxation's first steps, and DFT finished it. No distortion of lower symmetry was looked for, except any that an order of spins or orbitals brings, so the crystal may be unstable against one.", "The hull is built from a list of measured and predicted phases of these elements, in the same method. Most of those were relaxed by a learned potential and then loosely by DFT, which in a few left the potential's cell as it was.", "In our tests the cohesive energies of 22 transition metals missed by 0.4 eV per atom on average, and a compound carries its elements' errors in proportion.", "The states at the Fermi level are averaged over about 0.1 eV.", "A label such as Nb1 counts that element's sites, in the structure's order.", "The formation energy is relative to bcc Nb, bcc Mo and diamond Si.", "Our list of phases has no other structure of this formula, so none was compared."], "structure": {"cell": {"a": 4.527, "b": 6.446, "c": 13.6}, "sites": [["Nb", "4g", 0, 0.2435, 0], ["Nb", "8l", 0, 0.2517, 0.3324], ["Mo", "2b", 0, 0.5, 0.5], ["Mo", "4i", 0, 0, 0.1686], ["Mo", "4j", 0.5, 0, 0.34], ["Si", "2c", 0.5, 0.5, 0]], "relaxed_in": "r²SCAN", "before_relaxation": {"source": "a calculated one from the Alexandria database", "space_group": "Immm", "cell": {"a": 4.549, "b": 6.481, "c": 13.641}, "sites": [["Nb", "4g", 0, 0.2439, 0], ["Nb", "8l", 0, 0.2515, 0.3326], ["Mo", "2b", 0, 0.5, 0.5], ["Mo", "4i", 0, 0, 0.1685], ["Mo", "4j", 0.5, 0, 0.3392], ["Si", "2c", 0.5, 0.5, 0]]}}, "values": {"formation_energy_eV_per_atom": -0.18, "energy_above_hull_meV_per_atom": 87, "cohesive_energy_eV_per_atom": 6.13, "band_gap_eV": 0.0, "states_at_fermi_level_per_eV_per_atom": 0.56, "unenhanced_sommerfeld_coefficient_mJ_per_K2_per_mol_of_atoms": 1.31, "density_g_per_cm3": 8.92, "volume_Å3_per_atom": 16.53, "magnetic_order": "none", "dimensions_of_bonding": 3, "is_polar": false, "nearest_neighbours_Å": {"Nb–Mo": 2.73, "Nb–Si": 2.8}, "neighbours": {"Nb1": "6 Mo (2 at 2.73, 2 at 2.75 and 2 at 2.78 Å), 2 Si at 2.80 Å and 6 Nb (1 at 3.14, 4 at 3.21 and 1 at 3.31 Å)", "Nb2": "7 Mo at 2.76 to 2.84 Å, 1 Si at 2.80 Å and 6 Nb at 3.18 to 3.24 Å", "Mo1": "8 Nb (4 at 2.75 and 4 at 2.79 Å), 4 Mo at 3.22 Å and 2 Si at 3.22 Å", "Mo2": "8 Nb (2 at 2.76, 4 at 2.77 and 2 at 2.78 Å) and 6 Mo (2 at 3.22, 2 at 3.23 and 2 at 3.25 Å)", "Mo3": "8 Nb (2 at 2.73, 4 at 2.79 and 2 at 2.84 Å), 2 Si at 3.14 Å and 4 Mo (2 at 3.23 and 2 at 3.25 Å)", "Si": "8 Nb at 2.80 Å and 6 Mo (4 at 3.14 and 2 at 3.22 Å)"}, "lowest_mixture_of_other_formulas": [{"formula": "Nb4Mo5", "space_group": "P-3m1", "share_of_atoms": 0.5, "formation_energy_eV_per_atom": -0.133, "structure_is_by_analogy": true}, {"formula": "NbMo", "space_group": "Pm-3m", "share_of_atoms": 0.278, "formation_energy_eV_per_atom": -0.13, "structure_is_from": "OQMD"}, {"formula": "Nb5Si3", "space_group": "I4/mcm", "share_of_atoms": 0.222, "formation_energy_eV_per_atom": -0.738, "structure_is_from": "the Materials Project"}], "energy_above_that_mixture_meV_per_atom": 87}, "notes_on_the_results": {"notes": ["No lower state came from starting with parallel or opposed spins."]}, "run_times": {"relaxation_and_ground_state": ["The learned potential PET-MAD, first guess at the structure, which DFT may not use (12 atoms): 13 s on 4 vCPUs (Intel Xeon).", "r²SCAN single point, 10 runs (12 atoms): from 11 s to 40 s (both of those: 160 k-points, spin-polarised, light settings) on 4 vCPUs, summing to 4.6 min.", "r²SCAN single point (12 atoms, 480 k-points): 11 s on 16 vCPUs (Intel Xeon).", "r²SCAN relaxation, 2 runs (12 atoms): 7 s (192 k-points, 5 steps) and 19 s (480 k-points, 4 steps) on 16 vCPUs.", "r²SCAN single point with band energies (12 atoms, 240 k-points, bands at 193 k-points): 16 s on 16 vCPUs (AMD EPYC).", "Together these used 33 vCPU-minutes."]}}